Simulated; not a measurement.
{"formula": "Ca4TlPbN2", "space_group": "Amm2", "property": "Bader charges", "method": {"name": "r²SCAN, with Bader's analysis of the density", "program": "our DFT code", "known_error": "In our tests on over 100 crystals, our DFT code's and VASP's mean charges of an element differed by 0.01 e in the median, and by about 0.3 e at most, in perchlorates, where our DFT code's match a calculation with all the electrons."}, "notes": ["A Bader charge is not an oxidation state: in a salt it's usually smaller, and in an alloy it also counts how the atoms share the space.", "Our own script averages the atoms' charges, and gives any maximum of the density on a bond between two like atoms of a non-metal or metalloid to those atoms.", "Electrons between the atoms, as in an electride, count as an atom's unless the density has a maximum there.", "The values leave out spin–orbit coupling."], "values": {"mean_charges_e": {"Ca": 1.38, "Tl": -0.68, "Pb": -0.83, "N": -2.0}, "mean_basin_volumes_Å3": {"Ca": 14.4, "Tl": 37.3, "Pb": 40.6, "N": 20.9}}, "structure": {"cell": {"a": 4.989, "b": 3.534, "c": 20.123}, "sites": [["Ca", "2a", 0, 0, 0], ["Ca", "2a", 0, 0, 0.1598], ["Ca", "2b", 0.5, 0, 0.4014], ["Ca", "2b", 0.5, 0, 0.5613], ["Tl", "2a", 0, 0, 0.8277], ["Pb", "2b", 0.5, 0, 0.7388], ["N", "2a", 0, 0, 0.5813], ["N", "2b", 0.5, 0, 0.9798]], "relaxed_in": "r²SCAN", "starting_structure": "a calculated one from the Open Quantum Materials Database"}, "ground_state": {"method": "r²SCAN", "program": "our DFT code", "energy_above_hull_meV_per_atom": 0, "magnetic_order": "none"}, "run_times": {"this_property": ["Our DFT code, r²SCAN single point with Bader charges (8 atoms, 560 k-points): 57 s on 4 vCPUs (Intel Xeon)."]}}